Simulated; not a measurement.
{"formula": "Li2PoO3", "space_group": "Cmme", "property": "electric field gradients and quadrupole couplings", "method": {"name": "r²SCAN+rVV10", "program": "dft", "known_error": "In our tests on 74 crystals, 83 quadrupole couplings of various elements lay typically 10% from the measured ones, and within 25% four times in five, though small ones can be far off."}, "notes": ["The gradients are for atoms at rest. Vzz is the tensor's principal value of largest size. A coupling is the size of eQVzz/h, for the isotope's tabulated quadrupole moment Q (Stone, IAEA, INDC(NDS)-0833, 2021). A site's number counts its element's sites in the structure's order.", "Spin–orbit coupling is left out, which can move the gradients at and beside Po. In our tests it moved some heavy elements' by next to nothing, and Bi's in Bi₂Se₃ by over half.", "We haven't compared a gradient at Po with measurement, so the known error doesn't cover it.", "The remaining notes are on the crystal's structure and ground state.", "Nearly all the compounds of Po from which the hull is built are copies of like elements' compounds, so a missing competing phase is likelier than usual."], "caution": "The crystal's structure or ground state is in some doubt; see the notes after the results.", "values": {"sites": {"Li": {"Vzz_1e21_V_per_m2": -0.035, "asymmetry": 0.11, "Vzz_axis": "along b (towards a neighbouring O)", "isotope": "7Li", "quadrupole_coupling_size_MHz": 0.034, "highest_NQR_line_MHz": 0.017}, "Po": {"Vzz_1e21_V_per_m2": -80.1, "asymmetry": 0.76}, "O1": {"Vzz_1e21_V_per_m2": 8.59, "asymmetry": 0.15, "isotope": "17O", "quadrupole_coupling_size_MHz": 5.32, "highest_NQR_line_MHz": 1.59}, "O2": {"Vzz_1e21_V_per_m2": 11.3, "asymmetry": 0.11, "isotope": "17O", "quadrupole_coupling_size_MHz": 6.97, "highest_NQR_line_MHz": 2.09}}}, "structure": {"cell": {"a": 4.333, "b": 10.099, "c": 8.029}, "sites": [["Li", "8m", 0, 0.0918, 0.1119], ["Po", "4g", 0, 0.25, 0.7095], ["O", "4g", 0, 0.25, 0.2676], ["O", "8m", 0, 0.101, 0.8673]], "relaxed_in": "r²SCAN+rVV10", "starting_structure": "a guess, made by putting other elements into another crystal's structure, with its cell estimated from like compounds, by learned potentials and a fit to DFT's volumes"}, "ground_state": {"method": "r²SCAN+rVV10", "program": "dft", "energy_above_hull_meV_per_atom": 20, "magnetic_order": "none"}, "notes_on_the_results": {"notes": ["Among the atoms of Li, Vzz lies along 2 different directions.", "The remaining notes are on the crystal's structure and ground state.", "The crystal's relaxation began in space group C2/m with 12 atoms in the primitive cell, and ended within 0.03 Å of the higher symmetry of space group Cmme.", "The crystal lies 20 meV per atom above another structure of this formula, one built by analogy with a form of Li₂TeO₃, in space group C2/c.", "Spin–orbit coupling narrows the gap in r²SCAN+rVV10 little, if at all. In our tests on such compounds of Pb, Bi or Po, that gap was typically 20 to 30% narrower than HSE06's, which may itself be too wide."]}, "run_times": {"this_property": ["r²SCAN+rVV10 single point with electric field gradients (12 atoms, 240 k-points): 11 s on 16 vCPUs (Intel Xeon)."]}}